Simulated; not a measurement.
{"formula": "Y2Mg3Ag2", "space_group": "C2/m", "property": "Bader charges", "method": {"name": "r²SCAN, with Bader's analysis of the density", "program": "our DFT code", "known_error": "In our tests on over 100 crystals, our DFT code's and VASP's mean charges of an element differed by 0.01 e in the median, and by about 0.3 e at most, in perchlorates, where our DFT code's match a calculation with all the electrons."}, "notes": ["Sites are numbered by element in the order of the structure's list, and are given only where an element's atoms differ by 0.05 e or more.", "A Bader charge is not an oxidation state: in a salt it's usually smaller, and in an alloy it also counts how the atoms share the space.", "Our own script averages the atoms' charges, and gives any maximum of the density on a bond between two like atoms of a non-metal or metalloid to those atoms.", "Electrons between the atoms, as in an electride, count as an atom's unless the density has a maximum there."], "structure": {"cell": {"a": 10.185, "b": 4.632, "c": 7.475, "beta": 112.27}, "sites": [["Y", "4i", 0.363, 0, 0.2176], ["Mg", "2a", 0, 0, 0], ["Mg", "4i", 0.1298, 0, 0.4383], ["Ag", "4i", 0.3461, 0, 0.7982]], "relaxed_in": "r²SCAN", "starting_structure": "a calculated one from the Alexandria database"}, "values": {"mean_charges_e": {"Y": 1.46, "Mg": 1.0, "Ag": -2.89}, "charges_of_unlike_sites_e": {"Mg1": 1.24, "Mg2": 0.89}, "mean_basin_volumes_Å3": {"Y": 19.7, "Mg": 12.2, "Ag": 42.8}, "electrons_outside_the_atoms_per_formula_unit": 0.14}, "ground_state": {"method": "r²SCAN", "program": "our DFT code", "energy_above_hull_meV_per_atom": 11, "magnetic_order": "none"}, "notes_on_the_results": {"notes": ["The density has maxima away from the nuclei, whose 0.14 electrons per formula unit belong to no atom."]}, "run_times": {"this_property": ["Our DFT code, r²SCAN single point with Bader charges (7 atoms, 576 k-points): 10 s on 16 vCPUs (AMD EPYC)."]}}